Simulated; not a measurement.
{"material": "amorphous Al₀.₉Si₀.₁O₁.₅₅ on monolayer MoS₂", "family": "amorphous insulators on monolayer channels", "design": {"channel": "MoS2", "host": "Al", "guest": "Si", "share": 0.1, "nitrogen": 0}, "what": "one periodic stack of amorphous Al₀.₉Si₀.₁O₁.₅₅ and monolayer MoS₂, with two interfaces", "formula": "Al48Mo12H8O86S24Si5", "method": "A stack is periodic, with one perfect trigonal prismatic sheet of 12 formula units between the two faces of a film of the insulator. The film was melted and quenched alone by the learned potential PET-MAD, with every mass set to 25 u, and four hydrogens on each face, which extra anions balance (two H₂O in an oxide). Restraints kept it within 21 Å, the anions apart, and each hydrogen on an anion near its face. That potential, with D3's dispersion, laid the sheet on the film and set the stack's height. Then r²SCAN+rVV10 relaxed its atoms for up to about eight steps at Γ, and r²SCAN at one other k-point lined up the sheet and the film's middle by the potentials at their atoms. The insulator's edges are medians over 6 cells of the glass alone, which PET-MAD quenched and r²SCAN relaxed. They are from PBE0 with 1/ε∞ of exact exchange, in one snapshot of PET-MAD's zero-point and 300 K vibrations. The sheet is cut from the 2H crystal, as r²SCAN+rVV10 relaxes that. Its edges are the free sheet's in HSE06, each moved as spin–orbit coupling moves r²SCAN's. The code is our DFT code, but for the crystal, the spin–orbit shifts and the glass's ε∞, which are VASP's.", "check_against_measurements": {"summary": "This method failed its check, against 20 barriers for holes by photoemission on MoS₂ and WS₂ of one or more layers. A change of insulator was 1.31 eV off (root mean square), where 0.5 was allowed and predicting no change gives 1.28. The values were 1.0 eV off, and the worst, one each of TiO₂ and ZnO, 2.5 eV. Three changes of channel on silica were 0.95 eV off, against 0.57. Six conduction edges by internal photoemission were from 0.4 eV too low to 1.4 eV too high. These figures are from before hydrogen was tethered to the anions in the melt. The channel's gap, which the barrier for electrons subtracts, is unchecked, as are the density, the permittivity and the bonds.", "properties": {}}, "caveats": ["The barriers rest on the dipoles of the film's faces, which the potential and the assumed amount of hydrogen set, and the standard errors leave that out. The potential feels no long-range field, and nothing keeps a film unpolarised. So a stack's barriers are for the film's middle, between faces whose own can differ by 2 eV. An insulator that is grown on a sheet may meet it quite differently, and its screening of the sheet's gap isn't included.", "A stack has a gap if r²SCAN gives it over 0.3 eV at its one k-point. The others are averaged in, and the mean is unsound if they are the majority.", "By our own rule, a cell is partly crystallised if its cations' strongest Bragg peak is over half a perfect crystal's. Glassy ones have 0.15 to 0.4 of it, and some lie between.", "The hybrid's gaps of these glasses can miss those of real films by about 2 eV either way. Silica's is 9.9 eV against a measured 8.9 (Afanas'ev and Stesmans, 2000).", "The quick quench leaves defects in some films, such as molecules of water, or silicon with under four anions."], "against_photoemission": "This very pair wasn't compared. In the check's Al₂O₃ on monolayer MoS₂, the insulator's conduction edge over the channel's valence edge is 0.31 eV above one group's measured value, and the barrier for holes is 0.61 eV below one group's measured value. In the check's Al₂O₃ on multilayer MoS₂, the barrier for holes is within 0.1 eV of the median of 2 series of measurements (whose values span 0.0 eV). This design may miss by another amount.", "this_stack": {"electron_barrier_ev": 2.422, "hole_barrier_ev": 2.992, "r2scan_gap_at_one_k_point_ev": 2.101}, "mean_of_all_stacks": {"electron_barrier_ev": 2.231, "hole_barrier_ev": 3.182, "percent_with_a_gap": 93.75}, "partly_crystallised": false, "strongest_bragg_peak_of_the_cations": 0.229, "closest_pair_across_without_hydrogen": {"atoms": "S–O", "angstrom": 3.01}, "hydrogens_on_no_anion": 0, "oxygens_with_two_or_more_hydrogens": 1, "silicons_with_under_four_anions": 0, "quench_ps": 14.4, "structure_from_learned_potential": {"lattice_angstrom": [[11.0, 0.0, 0.0], [-5.5, 9.526, 0.0], [0.0, 0.0, 24.564]], "sites_fractional": [["Mo", 0.1793, 0.6754, 0.0646], ["S", 0.8445, 0.3423, 0.0016], ["S", 0.8451, 0.3415, 0.1282], ["Mo", 0.3469, 0.0079, 0.0636], ["S", 0.0107, 0.6744, 0.0014], ["S", 0.0126, 0.6764, 0.1278], ["Mo", 0.1778, 0.1753, 0.0637], ["S", 0.8429, 0.8413, 0.0015], ["S", 0.8459, 0.8438, 0.1282], ["Mo", 0.3453, 0.5087, 0.0648], ["S", 0.0106, 0.1749, 0.0007], ["S", 0.0115, 0.1755, 0.1276], ["Mo", 0.5115, 0.8417, 0.0648], ["S", 0.1791, 0.5083, 0.0012], ["S", 0.1786, 0.5085, 0.1278], ["Mo", 0.5113, 0.3415, 0.0652], ["S", 0.1771, 0.0076, 0.0009], ["S", 0.1794, 0.0064, 0.1247], ["Mo", 0.678, 0.6765, 0.0658], ["S", 0.3463, 0.343, 0.0014], ["S", 0.3438, 0.3411, 0.1279], ["Mo", 0.8444, 0.0085, 0.0646], ["S", 0.5121, 0.6752, 0.0019], ["S", 0.5102, 0.6755, 0.1285], ["Mo", 0.6782, 0.1752, 0.0646], ["S", 0.3467, 0.842, 0.0009], ["S", 0.3455, 0.8422, 0.1279], ["Mo", 0.845, 0.5086, 0.0654], ["S", 0.5127, 0.1765, 0.0009], ["S", 0.5113, 0.1742, 0.1279], ["Mo", 0.0094, 0.8404, 0.064], ["S", 0.6784, 0.511, 0.0033], ["S", 0.678, 0.5085, 0.1289], ["Mo", 0.0115, 0.3418, 0.0645], ["S", 0.678, 0.0087, 0.0014], ["S", 0.678, 0.0091, 0.1278], ["Al", 0.7966, 0.5726, 0.4136], ["O", 0.7813, 0.7353, 0.6489], ["O", 0.6282, 0.158, 0.4223], ["Al", 0.3466, 0.8641, 0.7331], ["Al", 0.2703, 0.0459, 0.2819], ["O", 0.7323, 0.0919, 0.6408], ["O", 0.6531, 0.713, 0.744], ["O", 0.9501, 0.8255, 0.5549], ["O", 0.9218, 0.2841, 0.5845], ["Al", 0.2477, 0.3349, 0.7079], ["O", 0.1414, 0.0768, 0.2357], ["O", 0.0862, 0.8847, 0.4264], ["O", 0.3893, 0.356, 0.4819], ["Al", 0.7348, 0.2834, 0.3685], ["O", 0.0297, 0.7053, 0.6335], ["Al", 0.1168, 0.8474, 0.5834], ["Al", 0.7977, 0.982, 0.4453], ["O", 0.5491, 0.5327, 0.8346], ["O", 0.3224, 0.1754, 0.4013], ["Al", 0.4026, 0.5988, 0.3494], ["Al", 0.304, 0.5966, 0.4784], ["O", 0.1374, 0.091, 0.4964], ["O", 0.2664, 0.813, 0.7963], ["O", 0.3623, 0.7152, 0.3064], ["Al", 0.1025, 0.6094, 0.6606], ["O", 0.8178, 0.8379, 0.4605], ["O", 0.6129, 0.8726, 0.4501], ["O", 0.8185, 0.1076, 0.4985], ["O", 0.6386, 0.554, 0.4412], ["O", 0.1858, 0.5298, 0.6249], ["O", 0.22, 0.4494, 0.5205], ["Al", 0.2246, 0.0452, 0.4499], ["Al", 0.5588, 0.8303, 0.5197], ["O", 0.7036, 0.8908, 0.5693], ["O", 0.1979, 0.4871, 0.3469], ["O", 0.4069, 0.4304, 0.3487], ["Al", 0.2302, 0.6366, 0.8246], ["O", 0.9311, 0.041, 0.6118], ["Al", 0.8495, 0.8275, 0.7167], ["O", 0.3733, 0.0083, 0.3426], ["Al", 0.9995, 0.0155, 0.283], ["Al", 0.7276, 0.6948, 0.3164], ["O", 0.9757, 0.1897, 0.8364], ["O", 0.2817, 0.0082, 0.8863], ["O", 0.2331, 0.4824, 0.8564], ["O", 0.7798, 0.4346, 0.6112], ["Al", 0.1649, 0.5954, 0.3062], ["Al", 0.63, 0.9208, 0.668], ["O", 0.9286, 0.2845, 0.3836], ["Al", 0.5193, 0.3814, 0.3129], ["O", 0.7401, 0.2053, 0.8448], ["Si", 0.3193, 0.1413, 0.8468], ["O", 0.392, 0.2361, 0.2708], ["O", 0.9683, 0.1508, 0.2926], ["Al", 0.589, 0.8232, 0.7754], ["O", 0.0004, 0.7516, 0.8405], ["Al", 0.5435, 0.5008, 0.5047], ["O", 0.644, 0.5358, 0.2839], ["O", 0.5037, 0.2212, 0.6243], ["O", 0.1699, 0.3115, 0.4328], ["Al", 0.5893, 0.6187, 0.6793], ["Al", 0.0949, 0.4063, 0.4043], ["O", 0.5394, 0.6567, 0.5101], ["O", 0.2652, 0.195, 0.6852], ["Al", 0.3296, 0.8576, 0.3054], ["O", 0.8861, 0.6825, 0.7329], ["O", 0.147, 0.7358, 0.3347], ["O", 0.9435, 0.4866, 0.6919], ["O", 0.0221, 0.9631, 0.7074], ["O", 0.9102, 0.6437, 0.4699], ["Al", 0.3587, 0.909, 0.5213], ["O", 0.1535, 0.7969, 0.518], ["O", 0.1694, 0.2655, 0.5813], ["O", 0.2681, 0.2476, 0.8706], ["O", 0.5721, 0.287, 0.3542], ["O", 0.6016, 0.7081, 0.3565], ["Al", 0.3484, 0.0627, 0.6327], ["O", 0.8637, 0.7087, 0.3607], ["Al", 0.8515, 0.5927, 0.667], ["O", 0.7915, 0.4365, 0.7889], ["O", 0.3682, 0.0212, 0.4653], ["O", 0.2656, 0.7041, 0.6954], ["O", 0.2125, 0.7159, 0.8861], ["O", 0.7192, 0.9649, 0.8121], ["Al", 0.6676, 0.1362, 0.4881], ["Al", 0.8124, 0.086, 0.5738], ["Al", 0.961, 0.825, 0.4818], ["O", 0.0744, 0.5302, 0.2471], ["Al", 0.6617, 0.3062, 0.8344], ["Al", 0.1546, 0.2956, 0.8409], ["O", 0.6409, 0.4843, 0.6726], ["O", 0.5291, 0.7396, 0.6478], ["Al", 0.6037, 0.7058, 0.4325], ["Al", 0.195, 0.0401, 0.7272], ["Si", 0.8176, 0.133, 0.815], ["O", 0.5766, 0.4615, 0.569], ["Al", 0.3493, 0.6262, 0.6586], ["O", 0.1365, 0.5607, 0.4468], ["O", 0.9993, 0.5122, 0.5462], ["O", 0.1044, 0.9691, 0.3222], ["O", 0.5532, 0.9978, 0.531], ["O", 0.8555, 0.2151, 0.7502], ["Al", 0.4607, 0.1284, 0.3958], ["O", 0.2604, 0.3661, 0.7772], ["Si", 0.8673, 0.1513, 0.3402], ["Al", 0.0527, 0.6256, 0.4894], ["O", 0.2167, 0.0588, 0.7954], ["Al", 0.3358, 0.3402, 0.4104], ["O", 0.8362, 0.8469, 0.2707], ["Al", 0.0515, 0.8147, 0.3599], ["O", 0.0687, 0.249, 0.6819], ["Al", 0.1137, 0.1323, 0.6319], ["Al", 0.2095, 0.2751, 0.5061], ["O", 0.3204, 0.9173, 0.5928], ["Al", 0.8837, 0.1331, 0.6875], ["O", 0.1758, 0.0197, 0.6104], ["O", 0.4827, 0.2225, 0.8274], ["Al", 0.9144, 0.3996, 0.755], ["Al", 0.836, 0.8568, 0.5925], ["O", 0.8416, 0.0203, 0.3783], ["O", 0.8356, 0.4535, 0.3896], ["O", 0.0558, 0.5435, 0.7905], ["O", 0.5242, 0.9044, 0.7267], ["Al", 0.3863, 0.5134, 0.8184], ["O", 0.3897, 0.5001, 0.6844], ["O", 0.314, 0.9865, 0.7008], ["O", 0.4181, 0.6829, 0.799], ["O", 0.6729, 0.4309, 0.8867], ["O", 0.3681, 0.7511, 0.5159], ["O", 0.7833, 0.9511, 0.706], ["Si", 0.8513, 0.3809, 0.5636], ["Si", 0.6067, 0.3841, 0.6168], ["Al", 0.1806, 0.8494, 0.8528], ["O", 0.2926, 0.9212, 0.2468], ["Al", 0.9339, 0.6235, 0.7927], ["O", 0.7364, 0.1657, 0.3192], ["O", 0.404, 0.6022, 0.4223], ["O", 0.7282, 0.2966, 0.5222], ["Al", 0.113, 0.3922, 0.5773], ["H", 0.0373, 0.5834, 0.2303], ["H", 0.1408, 0.0656, 0.1969], ["H", 0.7945, 0.8394, 0.2354], ["H", 0.343, 0.2633, 0.2453], ["H", 0.6171, 0.5938, 0.8076], ["H", 0.1773, 0.6664, 0.9198], ["H", 0.6189, 0.4781, 0.8706], ["H", 0.7525, 0.498, 0.9077]]}, "structure_after_r2scan": {"lattice_angstrom": [[11.0, 0.0, 0.0], [-5.5, 9.526, 0.0], [0.0, 0.0, 24.564]], "sites_fractional": [["Mo", 0.2678, 0.7535, 0.0647], ["S", 0.9345, 0.4202, 0.0003], ["S", 0.9332, 0.4189, 0.1276], ["Mo", 0.4347, 0.0854, 0.0639], ["S", 0.1008, 0.7543, 0.0015], ["S", 0.1006, 0.7532, 0.1284], ["Mo", 0.2675, 0.2537, 0.064], ["S", 0.9348, 0.9203, 0.0003], ["S", 0.9313, 0.919, 0.1269], ["Mo", 0.4342, 0.5862, 0.0642], ["S", 0.101, 0.2539, 0.0003], ["S", 0.1004, 0.2531, 0.1278], ["Mo", 0.6004, 0.9194, 0.0637], ["S", 0.2672, 0.5864, 0.0012], ["S", 0.2675, 0.5861, 0.1281], ["Mo", 0.6, 0.4185, 0.064], ["S", 0.2676, 0.0872, 0.001], ["S", 0.2712, 0.0883, 0.1268], ["Mo", 0.7667, 0.7526, 0.0635], ["S", 0.4339, 0.4195, 0.0003], ["S", 0.4342, 0.4196, 0.1279], ["Mo", 0.9339, 0.087, 0.0637], ["S", 0.5999, 0.7524, 0.0001], ["S", 0.6011, 0.7532, 0.1276], ["Mo", 0.7673, 0.2528, 0.0638], ["S", 0.4333, 0.9187, 0.0002], ["S", 0.4351, 0.9196, 0.128], ["Mo", 0.9343, 0.5863, 0.0644], ["S", 0.6001, 0.2514, 0.0005], ["S", 0.6011, 0.2525, 0.1277], ["Mo", 0.101, 0.9204, 0.0645], ["S", 0.7678, 0.5858, 0.0008], ["S", 0.7667, 0.586, 0.1276], ["Mo", 0.1004, 0.4197, 0.0643], ["S", 0.7671, 0.0863, 0.0], ["S", 0.7672, 0.0863, 0.1275], ["Al", 0.7744, 0.5502, 0.4129], ["O", 0.7617, 0.7184, 0.6494], ["O", 0.6066, 0.1376, 0.4212], ["Al", 0.3243, 0.8468, 0.733], ["Al", 0.2474, 0.0229, 0.281], ["O", 0.7108, 0.0735, 0.6407], ["O", 0.6304, 0.6963, 0.7442], ["O", 0.928, 0.8065, 0.5536], ["O", 0.8997, 0.2648, 0.584], ["Al", 0.2245, 0.3173, 0.7083], ["O", 0.1133, 0.0433, 0.2321], ["O", 0.0644, 0.865, 0.426], ["O", 0.3675, 0.3367, 0.4825], ["Al", 0.7125, 0.2617, 0.3668], ["O", 0.0072, 0.6876, 0.6334], ["Al", 0.0951, 0.8287, 0.5828], ["Al", 0.7751, 0.963, 0.444], ["O", 0.5269, 0.518, 0.8364], ["O", 0.3015, 0.1553, 0.4017], ["Al", 0.3826, 0.5791, 0.3506], ["Al", 0.2797, 0.5767, 0.478], ["O", 0.1171, 0.0721, 0.4965], ["O", 0.2428, 0.7962, 0.7959], ["O", 0.3422, 0.6948, 0.3069], ["Al", 0.0797, 0.5913, 0.6605], ["O", 0.7938, 0.8167, 0.4579], ["O", 0.5912, 0.8537, 0.4497], ["O", 0.797, 0.088, 0.4978], ["O", 0.617, 0.5311, 0.4407], ["O", 0.1627, 0.51, 0.6256], ["O", 0.1984, 0.4311, 0.5208], ["Al", 0.2034, 0.0246, 0.4504], ["Al", 0.5392, 0.8111, 0.5196], ["O", 0.6835, 0.8723, 0.5688], ["O", 0.1783, 0.4673, 0.3482], ["O", 0.3854, 0.4098, 0.3496], ["Al", 0.2095, 0.6197, 0.8244], ["O", 0.9097, 0.022, 0.6116], ["Al", 0.8285, 0.8116, 0.717], ["O", 0.3494, 0.9862, 0.3425], ["Al", 0.9757, 0.9907, 0.2812], ["Al", 0.705, 0.6727, 0.3164], ["O", 0.9538, 0.1722, 0.8372], ["O", 0.259, 0.9924, 0.8853], ["O", 0.2107, 0.4656, 0.8569], ["O", 0.7579, 0.4146, 0.6112], ["Al", 0.1453, 0.5747, 0.3071], ["Al", 0.608, 0.9035, 0.6687], ["O", 0.9076, 0.2633, 0.3823], ["Al", 0.4943, 0.3594, 0.3125], ["O", 0.7209, 0.1925, 0.8467], ["Si", 0.2993, 0.1283, 0.8471], ["O", 0.3621, 0.2139, 0.2712], ["O", 0.9493, 0.1293, 0.2912], ["Al", 0.5669, 0.8066, 0.7759], ["O", 0.9815, 0.734, 0.8426], ["Al", 0.5231, 0.481, 0.5048], ["O", 0.6196, 0.5139, 0.2833], ["O", 0.4824, 0.2027, 0.6249], ["O", 0.1482, 0.2915, 0.4333], ["Al", 0.5669, 0.6006, 0.68], ["Al", 0.0722, 0.3847, 0.4045], ["O", 0.5266, 0.6406, 0.5097], ["O", 0.2428, 0.1788, 0.6843], ["Al", 0.3098, 0.8372, 0.3051], ["O", 0.8649, 0.6672, 0.7341], ["O", 0.1257, 0.7151, 0.3342], ["O", 0.9206, 0.4709, 0.6928], ["O", 0.0016, 0.9462, 0.7078], ["O", 0.8886, 0.6241, 0.469], ["Al", 0.3378, 0.8885, 0.5216], ["O", 0.1333, 0.7766, 0.518], ["O", 0.147, 0.2463, 0.5813], ["O", 0.2489, 0.2342, 0.8722], ["O", 0.5493, 0.2643, 0.3522], ["O", 0.5808, 0.6869, 0.3572], ["Al", 0.3265, 0.0439, 0.6324], ["O", 0.8419, 0.6866, 0.3602], ["Al", 0.8305, 0.5778, 0.6679], ["O", 0.7713, 0.4226, 0.7907], ["O", 0.347, 0.0002, 0.4653], ["O", 0.2439, 0.6877, 0.6949], ["O", 0.1996, 0.7025, 0.8862], ["O", 0.695, 0.9493, 0.813], ["Al", 0.6456, 0.1162, 0.4874], ["Al", 0.7906, 0.0666, 0.5737], ["Al", 0.9364, 0.8044, 0.4805], ["O", 0.0542, 0.5018, 0.2488], ["Al", 0.6431, 0.2944, 0.8369], ["Al", 0.133, 0.2787, 0.8416], ["O", 0.6205, 0.4672, 0.673], ["O", 0.5078, 0.7224, 0.6482], ["Al", 0.5858, 0.6872, 0.4333], ["Al", 0.1749, 0.0254, 0.7269], ["Si", 0.7954, 0.1174, 0.8162], ["O", 0.5551, 0.443, 0.5695], ["Al", 0.3274, 0.6085, 0.6586], ["O", 0.1131, 0.54, 0.4466], ["O", 0.9762, 0.4931, 0.5458], ["O", 0.0814, 0.9468, 0.3212], ["O", 0.5325, 0.9783, 0.5308], ["O", 0.8321, 0.1986, 0.7512], ["Al", 0.4387, 0.1076, 0.3951], ["O", 0.2383, 0.3496, 0.7776], ["Si", 0.8477, 0.1315, 0.3384], ["Al", 0.0305, 0.6064, 0.4893], ["O", 0.1992, 0.0547, 0.7945], ["Al", 0.3138, 0.3192, 0.411], ["O", 0.8106, 0.8237, 0.2702], ["Al", 0.0298, 0.7938, 0.3595], ["O", 0.0453, 0.2315, 0.6824], ["Al", 0.0916, 0.1133, 0.6319], ["Al", 0.1874, 0.2557, 0.5068], ["O", 0.2994, 0.8987, 0.5927], ["Al", 0.861, 0.1167, 0.6883], ["O", 0.1534, 0.0002, 0.6105], ["O", 0.4641, 0.2096, 0.8295], ["Al", 0.8917, 0.3833, 0.7559], ["Al", 0.8155, 0.8383, 0.5924], ["O", 0.8189, 0.9999, 0.3768], ["O", 0.8133, 0.4314, 0.3886], ["O", 0.035, 0.527, 0.7909], ["O", 0.5022, 0.8876, 0.7271], ["Al", 0.3638, 0.4967, 0.8192], ["O", 0.3675, 0.4823, 0.6844], ["O", 0.2926, 0.9702, 0.7008], ["O", 0.3953, 0.6661, 0.7993], ["O", 0.6523, 0.4194, 0.889], ["O", 0.3486, 0.7307, 0.5162], ["O", 0.762, 0.9347, 0.7066], ["Si", 0.8286, 0.3612, 0.5633], ["Si", 0.5859, 0.3659, 0.6174], ["Al", 0.1613, 0.8312, 0.8541], ["O", 0.2752, 0.9015, 0.2463], ["Al", 0.9142, 0.6088, 0.7937], ["O", 0.7174, 0.1469, 0.317], ["O", 0.3838, 0.5836, 0.4233], ["O", 0.7058, 0.2767, 0.5216], ["Al", 0.0912, 0.3732, 0.5775], ["H", 0.9961, 0.5346, 0.2331], ["H", 0.1063, 0.012, 0.1952], ["H", 0.7627, 0.8167, 0.2363], ["H", 0.3119, 0.24, 0.2458], ["H", 0.5954, 0.5769, 0.8092], ["H", 0.1708, 0.6549, 0.9205], ["H", 0.5952, 0.4632, 0.8731], ["H", 0.728, 0.487, 0.9117]]}, "definitions": "The barrier for holes is the channel's valence edge less the insulator's, and that for electrons is the insulator's conduction edge less the channel's. By our own rule, the glass's valence edge passes over one filled level for every 20 anions, which in oxides usually puts it 0.2 to 0.7 eV under the highest, and with nitrogen can put it further. Its conduction edge passes over up to as many empty levels that are spread over fewer than ten atoms.", "run_times": ["r²SCAN and HSE06 on the channel in our DFT code, 2 runs (3 to 12 atoms): 8 to 30 s each on 16 vCPUs (AMD EPYC, Intel Xeon).", "melt, quench and vibrations of the glass with PET-MAD, 6 runs (125 atoms): 2,697 to 4,099 s each on 4 vCPUs (AMD EPYC).", "r²SCAN relaxation of the glass in our DFT code, 6 runs (125 atoms): 99 to 333 s each on 16 vCPUs (AMD EPYC, Intel Xeon).", "levels of the glass in our DFT code, once with HSE06 and twice with dielectric-dependent PBE0, 6 runs (125 atoms): 133 to 356 s each on 16 vCPUs (AMD EPYC, Intel Xeon).", "melt and quench of the film with PET-MAD, 16 runs (147 atoms): 881 to 2,013 s each on 4 vCPUs (Intel Xeon).", "relaxation of the sheet on the film with PET-MAD and D3, 16 runs (183 atoms): 422 to 798 s each on 4 vCPUs (AMD EPYC).", "r²SCAN+rVV10 relaxation of the stack in our DFT code, 16 runs (183 atoms): 65 to 716 s each on 16 vCPUs (AMD EPYC, Intel Xeon)."]}